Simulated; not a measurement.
{"formula": "FeAm3O6", "space_group": "Cmc2_1", "property": "magnetic ordering temperature, exchange couplings and magnons", "method": {"name": "r²SCAN linear response, with a classical Monte Carlo", "program": "The DFT code and UppASD 6.0.2", "known_error": "On insulators it came within a fifth of the measured ordering temperature for 10 of 16 in our first test, but within a quarter for only 3 of 11 in a second, where it gave 0.5 to 5 times the measured one."}, "notes": ["The spins are turned slightly, with all the electrons free to relax, and the energy is mapped on E = −Σ J e·e over pairs of unit vectors, so a positive J favours parallel spins.", "The response is on a k-mesh of 90 points, with 212 empty bands and a smearing of 0.05 eV.", "The response leaves out the U with which the crystal was relaxed.", "The Curie–Weiss temperature is much rougher than an ordering temperature, and can have the wrong sign where couplings compete.", "For Cr, Mn, Fe and Ni, r²SCAN's couplings are about 1.1 to 1.7 times too strong (judging by Alaei et al., arXiv:2504.15764). Classical spins order too low, which partly hides that in the temperature.", "An element's sites are numbered as they come in the structure.", "The remaining notes are on the crystal's structure and ground state.", "Nearly all the compounds of Am from which the hull is built are copies of like elements' compounds, so a missing competing phase is likelier than usual.", "A partly filled 5f shell has several states in r²SCAN, and a calculation can end in one that is up to 0.1 eV per atom above the lowest, with another gap and another ranking of the magnetic orders. In our tests against measurement, r²SCAN bound trivalent americium too weakly, by about 0.8 eV for each Am atom, and tetravalent by 0.4. So it can make americium divalent where it really isn't.", "The ground state's moments on americium are the spins alone, without the orbital moments that spin–orbit coupling brings. In trivalent americium, the usual kind, the orbital moment cancels the spin, so americium may really have no moment.", "r²SCAN puts the filled 5f levels of americium too high and the empty ones too low, so the real gap may be much wider than r²SCAN's, as it was by 1.5 to 2 eV in our tests of three dioxides.", "With spin–orbit coupling a gap in r²SCAN+U is usually too narrow, so it needn't be nearer the real one than the gap without.", "r²SCAN+U can choose the wrong magnetic order, or give one to a crystal that really has none."], "caution": "The crystal's structure or ground state is in some doubt; see the notes after the results.", "values": {"curie_temperature_K": null}, "structure": {"cell": {"a": 9.094, "b": 11.468, "c": 5.546}, "sites": [["Fe", "4a", 0, 0.1908, 0], ["Am", "4a", 0, 0.3927, 0.4244], ["Am", "8b", 0.192, 0.1064, 0.4621], ["O", "4a", 0, 0.0403, 0.1435], ["O", "4a", 0, 0.2148, 0.6627], ["O", "8b", 0.1542, 0.264, 0.1798], ["O", "8b", 0.1597, 0.4841, 0.6938]], "relaxed_in": "r²SCAN+U (U = 2.5 eV on Fe)", "starting_structure": "a guess, made by putting other elements into another crystal's structure, with its cell estimated from like compounds, by learned potentials and a fit to DFT's volumes"}, "ground_state": {"method": "r²SCAN+U", "program": "dft", "energy_above_hull_meV_per_atom": 7, "magnetic_order": "ferrimagnetic"}, "notes_on_the_results": {"notes": ["Because of the f moments of Am, none of the figures below is given as a value.", "In this calculation it is an insulator, with a gap of 0.22 eV. That is judged on a k-mesh, between whose points so narrow a gap may close. Its spins are Fe 4.69, Am1 5.88 and Am2 5.91 μB, with what they induce around them. The moments on O1 (0.22 μB), O2 (0.18 μB) and O3 (0.22 μB) count as induced, and not as spins. Spin–orbit coupling is left out, and the functional describes the f moments of Am badly, so what follows may be far from the truth.", "The chief couplings in meV, each with the first atom's number of such neighbours and how their spins lie: Fe–Am2 −35.3 (2 at 3.25 Å, opposed), −12.5 (2 at 3.59 Å, opposed), −11.3 (2 at 3.65 Å, opposed), −8.6 (2 at 3.84 Å, opposed); Fe–Am1 −36.1 (1 at 3.30 Å, opposed), −16.1 (1 at 3.94 Å, opposed); Am2–Am2 +1.7 (1 at 3.49 Å, parallel), +2.9 (2 at 3.69 Å, parallel). They are chosen by strength, number and nearness, and the strongest left out is Am1–Am2 +4.6 (2 at 4.09 Å, parallel).", "All of one atom's couplings add up to: Fe +196, Am1 +77.5, Am2 +93.7 meV. In such a sum each counts as positive where it favours this order. The model fades them out between 7 and 14 Å, and each sum is of the faded ones, though the chief couplings are given whole. In the model, parallel spins lie 96 meV per spin above this order, with the structure held.", "In the model this order is stable against every small turn, so no spiral, canting or other order lies lower.", "In a classical Monte Carlo (UppASD) it orders at 322 K, against 487 K in mean field. The Curie–Weiss temperature is −247 K for these classical spins. In a ferrimagnet the Curie–Weiss temperature describes only the susceptibility far above the transition, and says little about the transition itself.", "Magnons, by UppASD's linear spin-wave theory without anisotropy: their band is 82 meV wide, and the stiffness D of ħω = Dq² is 133 meV Å², the geometric mean of three principal values that run from 110 to 180. That is an exchange stiffness A of 4.8 pJ/m.", "With the same couplings, quantum spins that all had one S would have mean-field and Curie–Weiss temperatures (S + 1)/S times as large as these classical ones. But the model's moments differ in size, and if the real spins do too, no such factor holds.", "The remaining notes are on the crystal's structure and ground state.", "The lowest calculated mixture of competing phases rests on the fitted energy of Fe, with which that metal's compounds are usually off by 0.1 eV for each of its atoms, and seldom by over 0.3. Alloys and other metal-rich compounds of Fe are left out in r²SCAN+U, and one of them might lower the mixture."]}, "run_times": {"this_property": ["r²SCAN single point (20 atoms, 54 k-points, spin-polarised, light settings): 89 s on 4 vCPUs (Intel Xeon).", "r²SCAN single point with exchange couplings (20 atoms, 90 k-points, spin-polarised): 30 min on 16 vCPUs (Intel Xeon).", "UppASD, classical Heisenberg Monte Carlo temperature scan with the model's ground state and spin waves (8 spins and 1,270 couplings per cell, supercells of some thousands of spins): 16 s on 16 vCPUs (AMD EPYC).", "Together these used 8.2 vCPU-hours."]}}